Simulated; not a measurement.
{"formula": "MnCO3", "space_group": "R-3c", "property": "the elastic constants, and the bulk, shear and Young's moduli", "method": {"name": "small strains, starting from the crystal as relaxed in LDA", "program": "our DFT code", "run_in": "LDA", "as_run": ["Our DFT code strained the relaxed crystal, in LDA."], "by_quantity": ["bulk modulus: LDA, Hill's mean"], "in_general": "The cell is strained slightly along each independent direction, its atoms are relaxed, and the elastic constants are read from the stresses, in the ground state's own method and magnetic order. The moduli are Hill's means for a dense polycrystal at 0 K. They say how a perfect crystal gives at first, and nothing of when it yields or breaks. Our DFT code, VASP or ABINIT gives the forces and stresses, and our own scripts fit the constants to them. Outside our DFT code they also relax the atoms, and they correct VASP's stress for its cutoff."}, "notes": ["Our DFT code strained the relaxed crystal, in LDA."], "structure": {"cell": {"a": 4.683, "c": 14.969}, "sites": [["Mn", "6b", 0, 0, 0], ["C", "6a", 0, 0, 0.25], ["O", "18e", 0.2741, 0, 0.25]], "relaxed_in": "LDA", "starting_structure": "a measured one from the Crystallography Open Database"}, "values": {"bulk_modulus_in_GPa": 119, "shear_modulus_in_GPa": 51, "Young's_modulus_in_GPa": 134}, "notes_on_the_results": {"notes": ["Elastic constants in GPa (atoms relaxed under strains of about 1%, x along a and y in the plane of a and b): C₁₁ = 234, C₁₂ = 97.4, C₁₃ = 81.2, C₃₃ = 135, C₄₄ = 47.8, C₁₄ = 21.5.", "A polycrystal, by Hill's mean: bulk modulus 119 GPa, shear modulus 51.2 GPa, Young's modulus 134 GPa, Poisson's ratio 0.31."]}, "run_times": {"this_calculation": ["Our DFT code, LDA relaxation in a fixed cell for the elastic constants, 5 runs (10 atoms, 200 k-points, spin-polarised): from 6 s (2 steps) to 37 s (6 steps) on 16 vCPUs, summing to 1.7 min."]}}